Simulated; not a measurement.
{"formula": "Sr3NiAg", "space_group": "C2/m", "property": "orbital make-up of the electronic states", "method": {"name": "r²SCAN, with Löwdin's projections of the states", "program": "our DFT code", "known_error": "In our tests on 61 crystals, our DFT code and VASP agreed within 0.05 eV on a centre and 1 point on a share nine times in ten, but another choice of orbitals often changes a share by 10 to 60% of itself, and typically moves a centre by 0.1 eV, or by 0.3 for an early metal's d and 0.7 for a metal's p."}, "notes": ["Our DFT code projects the states on free atoms' orbitals, made orthogonal by Löwdin's method, and our own script averages over energy, so counts and shares are approximate.", "A shell's centre is the mean energy of the middle 80% of its filled states, over all its element's atoms, and its marks are the means around their 10% and 90% points. Its count includes its share of the bonds, so a formally empty shell has one too.", "Energies are from the Fermi level, and states are counted down to −12 eV. A shell may have gaps between its marks, so its centre is a mean and needn't be a level. Weight in a distant band can pull a mark far out, and the centre too.", "Densities of states are of both spins, and are converged to about 5%, except beside narrow peaks and in dips. Those at the Fermi level are averaged over about 0.1 eV, so beside a steep edge they take in its tail.", "The rest of the states lies in shells that aren't named, such as most elements' outer s, or in no orbital, as between the atoms. Most metals' empty p shells aren't projected on, so their neighbours' counts and shares take in part of that weight.", "The empty d shell of Sr is projected on for the shares, and not for the counts.", "The d shell of Sr is wide enough to take in part of the neighbours' states, so its weight at the Fermi level can be too high."], "caution": "The crystal's structure or ground state is in some doubt; see the notes after the results.", "structure": {"cell": {"a": 18.255, "b": 4.177, "c": 9.503, "beta": 100.22}, "sites": [["Sr", "4i", 0.0624, 0, 0.3357], ["Sr", "4i", 0.2227, 0, 0.7086], ["Sr", "4i", 0.394, 0, 0.0419], ["Ni", "4i", 0.2352, 0, 0.0307], ["Ag", "4i", 0.4297, 0, 0.3986]], "relaxed_in": "r²SCAN", "starting_structure": "a calculated one from the Alexandria database"}, "values": {"filled_shells": {"Ni 3d": {"electrons_per_atom": 9.1, "centre_eV": -1.68, "lower_mark_eV": -2.7, "upper_mark_eV": -0.7}, "Ag 4d": {"electrons_per_atom": 9.9, "centre_eV": -5.0, "lower_mark_eV": -5.4, "upper_mark_eV": -4.7}}, "states_at_the_fermi_level_per_eV_per_atom": 0.73, "mean_states_per_eV_per_atom_in_ranges_from_the_fermi_level": {"−1.5 to 0 eV": 0.94, "−0.3 to 0 eV": 0.75, "0 to 0.3 eV": 0.82, "0 to 1.5 eV": 0.93}, "shares_at_the_fermi_level_percent": {"Sr 4d": 56, "Ni 3d": 14, "Ag 4d": 1, "the rest": 29}, "states_at_the_fermi_level_per_eV_per_atom_of_its_element": {"Sr 4d": 0.68, "Ni 3d": 0.52, "Ag 4d": 0.024}}, "ground_state": {"method": "r²SCAN", "program": "our DFT code", "energy_above_hull_meV_per_atom": 48, "magnetic_order": "ferromagnetic", "kind_of_order_is_decided_in_this_method": false}, "notes_on_the_results": {"notes": ["Within 1.5 eV of the Fermi level the density of states, per eV and atom and averaged over about 0.1 eV, is highest (1.48) at −1.45 eV. It stays above half of that from −2.73 to −0.68 eV, which reaches beyond those 1.5 eV. Within 1.5 eV of the Fermi level it is lowest (0.49) at −0.55 eV.", "The remaining notes are on the crystal's structure and ground state.", "The crystal's relaxation moved far from the starting structure.", "The magnetic order is undecided, since the lowest states are too close to rank with confidence. DFT often gives a metal weak moments that the real one lacks, so this one's may not be real."]}, "run_times": {"this_property": ["Our DFT code, r²SCAN single point with density of states, 4 runs (10 atoms, 1,792-point k-mesh for the density of states, spin-polarised): from 5.2 min (324 k-points) to 13 min (1,014 k-points) on 16 vCPUs (AMD EPYC), summing to 36 min.", "Of these, the runs added for the analysis of the shells (methods run: r²SCAN) used 4.6 vCPU-hours.", "Of these, the runs added for the analysis of the Fermi level (methods run: r²SCAN) used 4.9 vCPU-hours.", "A calculation may also rest on runs that weren't added for it."]}}